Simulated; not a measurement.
{"material": "amorphous Ge₀.₉Tb₀.₁O₁.₉₅ on GaN", "family": "amorphous insulators on GaN and silicon carbide", "design": {"channel": "GaN", "host": "Ge", "guest": "Tb", "share": 0.1, "nitrogen": 0}, "what": "one periodic stack of amorphous Ge₀.₉Tb₀.₁O₁.₉₅ and GaN(0001), with two interfaces", "formula": "Ga120Tb4Ge36H18N120O87", "method": "Quenched from the melt with the learned potential PET-MAD, and partly relaxed in r²SCAN (our DFT code) with the channel's inner planes held. The barriers use this stack's line-up, HSE06 edges for the channel, and dielectric-dependent PBE0 edges for the vibrating glass. The channel is two mirrored halves, whose backs are capped with hydrogen and face each other across a gap.", "check_against_measurements": {"summary": "Barriers for holes were compared with 18 photoemission values from three groups, mostly of simple oxides on GaN. A change of insulator within one group's values was 0.63 eV off, against 1.03 eV for predicting no change, but among the metal oxides alone it was hardly better than predicting no change. Barriers for electrons failed the same check (1.6 eV off, no better than no change), and oxynitrides, the interface's own dipole and the other properties are unchecked.", "properties": {"barrier for holes": {"bar": "missed, with an error in a change of 0.63 eV, where 0.5 was allowed and predicting no change gives 1.03", "least_change_taken_as_resolved": "0.65 eV"}}, "failed": {"barrier for electrons": "an error in a change of 1.63 eV, against a bar of 0.50 and 1.60 for predicting no change"}}, "known_limit": "Against 12 measured cases on GaN and SiC, ten of this method's conduction edges were within about 0.8 eV, as often high as low. MgO's was about 3 eV too low, and that of an oxide of Al and Ti 1.5 eV too high. So a change in the barrier for electrons between insulators was no better than predicting none. Where our DFT code holds a lanthanide's 4f shell in the core, it uses pslibrary's PAW files with an added f projector. That projector was set by agreement with VASP, so a repeat in VASP isn't wholly independent.", "caveats": ["The learned potential treated Tb as Y. DFT has Tb with its 4f shell in the core, so the edges leave out any 4f levels.", "By our own rule, a cell is partly crystallised if its cations' strongest Bragg peak is over half a perfect crystal's. Glassy ones have 0.15 to 0.4 of it, and some lie between.", "The hybrid's gaps of these glasses can miss those of real films by about 2 eV either way. Silica's is 9.9 eV against a measured 8.9 (Afanas'ev and Stesmans, 2000), and MgO's barriers on GaN are 2.3 eV for holes and 0.1 for electrons, against a measured 1.2 and 2.8 (Supardan and colleagues, 2019)."], "quench_ps": 13.8, "partly_crystallised": false, "strongest_bragg_peak_of_the_cations": 0.227, "barriers_ev": {"electrons": 0.843, "holes": 2.475}, "r2scan_gap_at_one_k_point_ev": 2.351, "largest_force_left_ev_angstrom": 0.13, "structure_from_learned_potential": {"lattice_angstrom": [[9.567, 5.524, 0.0], [-9.567, 5.524, 0.0], [0.0, 0.0, 48.018]], "sites_fractional": [["Ga", 0.0001, 0.4977, 0.5836], ["Ga", 0.1689, 0.836, 0.583], ["Ga", 0.9958, 0.9971, 0.583], ["Ga", 0.1665, 0.3352, 0.5851], ["Ga", 0.3422, 0.6706, 0.5854], ["Ga", 0.3337, 0.1668, 0.5875], ["Ga", 0.5079, 0.5015, 0.5863], ["Ga", 0.6597, 0.8315, 0.5835], ["Ga", 0.4932, 0.997, 0.5838], ["Ga", 0.668, 0.3314, 0.5826], ["Ga", 0.8346, 0.6662, 0.5798], ["Ga", 0.8197, 0.1511, 0.5871], ["N", 0.1687, 0.6648, 0.5716], ["N", 0.331, 0.0047, 0.5702], ["N", 0.1662, 0.1678, 0.5726], ["N", 0.3383, 0.5014, 0.5724], ["N", 0.4962, 0.8359, 0.5691], ["N", 0.5001, 0.3326, 0.5718], ["N", 0.6683, 0.6676, 0.5701], ["N", 0.8291, 0.9954, 0.5702], ["N", 0.6625, 0.1612, 0.5712], ["N", 0.8364, 0.4991, 0.5694], ["N", 0.0012, 0.8338, 0.569], ["N", 0.9911, 0.3245, 0.5728], ["Ga", 0.1674, 0.6667, 0.5306], ["Ga", 0.3334, 0.0016, 0.5303], ["Ga", 0.1676, 0.167, 0.5312], ["Ga", 0.3347, 0.5008, 0.5312], ["Ga", 0.4991, 0.8337, 0.5296], ["Ga", 0.4992, 0.333, 0.531], ["Ga", 0.666, 0.6667, 0.5299], ["Ga", 0.8325, 0.9995, 0.5301], ["Ga", 0.6663, 0.1651, 0.5306], ["Ga", 0.834, 0.4995, 0.5293], ["Ga", 0.0008, 0.834, 0.5293], ["Ga", 0.998, 0.331, 0.5312], ["N", 0.0, 0.5, 0.5169], ["N", 0.1667, 0.8333, 0.5169], ["N", 0.0, 0.0, 0.5169], ["N", 0.1667, 0.3333, 0.5169], ["N", 0.3333, 0.6667, 0.5169], ["N", 0.3333, 0.1667, 0.5169], ["N", 0.5, 0.5, 0.5169], ["N", 0.6667, 0.8333, 0.5169], ["N", 0.5, 0.0, 0.5169], ["N", 0.6667, 0.3333, 0.5169], ["N", 0.8333, 0.6667, 0.5169], ["N", 0.8333, 0.1667, 0.5169], ["Ga", 0.0, 0.5, 0.4761], ["Ga", 0.1667, 0.8333, 0.4761], ["Ga", 0.0, 0.0, 0.4761], ["Ga", 0.1667, 0.3333, 0.4761], ["Ga", 0.3333, 0.6667, 0.4761], ["Ga", 0.3333, 0.1667, 0.4761], ["Ga", 0.5, 0.5, 0.4761], ["Ga", 0.6667, 0.8333, 0.4761], ["Ga", 0.5, 0.0, 0.4761], ["Ga", 0.6667, 0.3333, 0.4761], ["Ga", 0.8333, 0.6667, 0.4761], ["Ga", 0.8333, 0.1667, 0.4761], ["N", 0.1667, 0.6667, 0.4628], ["N", 0.3333, 1.0, 0.4628], ["N", 0.1667, 0.1667, 0.4628], ["N", 0.3333, 0.5, 0.4628], ["N", 0.5, 0.8333, 0.4628], ["N", 0.5, 0.3333, 0.4628], ["N", 0.6667, 0.6667, 0.4628], ["N", 0.8333, 1.0, 0.4628], ["N", 0.6667, 0.1667, 0.4628], ["N", 0.8333, 0.5, 0.4628], ["N", 0.0, 0.8333, 0.4628], ["N", 1.0, 0.3333, 0.4628], ["Ga", 0.1667, 0.6667, 0.4221], ["Ga", 0.3333, 1.0, 0.4221], ["Ga", 0.1667, 0.1667, 0.4221], ["Ga", 0.3333, 0.5, 0.4221], ["Ga", 0.5, 0.8333, 0.4221], ["Ga", 0.5, 0.3333, 0.4221], ["Ga", 0.6667, 0.6667, 0.4221], ["Ga", 0.8333, 1.0, 0.4221], ["Ga", 0.6667, 0.1667, 0.4221], ["Ga", 0.8333, 0.5, 0.4221], ["Ga", 0.0, 0.8333, 0.4221], ["Ga", 1.0, 0.3333, 0.4221], ["N", 0.0, 0.5, 0.4087], ["N", 0.1667, 0.8333, 0.4087], ["N", 0.0, 0.0, 0.4087], ["N", 0.1667, 0.3333, 0.4087], ["N", 0.3333, 0.6667, 0.4087], ["N", 0.3333, 0.1667, 0.4087], ["N", 0.5, 0.5, 0.4087], ["N", 0.6667, 0.8333, 0.4087], ["N", 0.5, 0.0, 0.4087], ["N", 0.6667, 0.3333, 0.4087], ["N", 0.8333, 0.6667, 0.4087], ["N", 0.8333, 0.1667, 0.4087], ["Ga", 0.0, 0.5, 0.368], ["Ga", 0.1667, 0.8333, 0.368], ["Ga", 0.0, 0.0, 0.368], ["Ga", 0.1667, 0.3333, 0.368], ["Ga", 0.3333, 0.6667, 0.368], ["Ga", 0.3333, 0.1667, 0.368], ["Ga", 0.5, 0.5, 0.368], ["Ga", 0.6667, 0.8333, 0.368], ["Ga", 0.5, 0.0, 0.368], ["Ga", 0.6667, 0.3333, 0.368], ["Ga", 0.8333, 0.6667, 0.368], ["Ga", 0.8333, 0.1667, 0.368], ["N", 0.1667, 0.6667, 0.3546], ["N", 0.3333, 1.0, 0.3546], ["N", 0.1667, 0.1667, 0.3546], ["N", 0.3333, 0.5, 0.3546], ["N", 0.5, 0.8333, 0.3546], ["N", 0.5, 0.3333, 0.3546], ["N", 0.6667, 0.6667, 0.3546], ["N", 0.8333, 1.0, 0.3546], ["N", 0.6667, 0.1667, 0.3546], ["N", 0.8333, 0.5, 0.3546], ["N", 0.0, 0.8333, 0.3546], ["N", 1.0, 0.3333, 0.3546], ["H", 0.3333, 1.0, 0.3334], ["H", 0.1667, 0.1667, 0.3334], ["H", 0.3333, 0.5, 0.3334], ["H", 0.5, 0.8333, 0.3334], ["H", 0.6667, 0.6667, 0.3334], ["H", 0.6667, 0.1667, 0.3334], ["H", 0.8333, 0.5, 0.3334], ["H", 0.0, 0.8333, 0.3334], ["H", 1.0, 0.3333, 0.3334], ["Ga", 0.0048, 0.509, 0.0002], ["Ga", 0.1732, 0.8366, 0.9989], ["Ga", 0.0077, 0.0066, 0.0018], ["Ga", 0.1676, 0.3347, 0.9978], ["Ga", 0.3421, 0.6673, 0.0007], ["Ga", 0.3353, 0.1795, 0.9993], ["Ga", 0.5069, 0.5025, 0.9972], ["Ga", 0.6706, 0.8391, 0.9998], ["Ga", 0.5057, 0.0047, 0.0003], ["Ga", 0.6704, 0.3372, 0.0011], ["Ga", 0.8388, 0.6767, 0.9985], ["Ga", 0.8382, 0.1756, 0.0029], ["N", 0.1758, 0.6712, 0.0133], ["N", 0.3378, 0.0091, 0.0112], ["N", 0.1681, 0.1732, 0.0144], ["N", 0.3371, 0.4965, 0.0124], ["N", 0.5051, 0.8375, 0.0139], ["N", 0.5045, 0.3385, 0.0138], ["N", 0.6704, 0.6736, 0.0124], ["N", 0.8364, 0.0054, 0.0136], ["N", 0.6699, 0.1708, 0.0145], ["N", 0.8372, 0.5092, 0.0129], ["N", 0.0076, 0.8374, 0.0135], ["N", 0.0038, 0.3415, 0.0136], ["Ga", 0.1682, 0.6674, 0.0538], ["Ga", 0.3337, 0.0017, 0.053], ["Ga", 0.1672, 0.1682, 0.0542], ["Ga", 0.334, 0.4984, 0.0531], ["Ga", 0.501, 0.8337, 0.0541], ["Ga", 0.5003, 0.3344, 0.0538], ["Ga", 0.6668, 0.6671, 0.0532], ["Ga", 0.8333, 0.0001, 0.0542], ["Ga", 0.6667, 0.1672, 0.0546], ["Ga", 0.8339, 0.5017, 0.0536], ["Ga", 0.0009, 0.8331, 0.0538], ["Ga", 0.0016, 0.335, 0.0541], ["N", 0.0, 0.5, 0.0674], ["N", 0.1667, 0.8333, 0.0674], ["N", 0.0, 0.0, 0.0674], ["N", 0.1667, 0.3333, 0.0674], ["N", 0.3333, 0.6667, 0.0674], ["N", 0.3333, 0.1667, 0.0674], ["N", 0.5, 0.5, 0.0674], ["N", 0.6667, 0.8333, 0.0674], ["N", 0.5, 0.0, 0.0674], ["N", 0.6667, 0.3333, 0.0674], ["N", 0.8333, 0.6667, 0.0674], ["N", 0.8333, 0.1667, 0.0674], ["Ga", 0.0, 0.5, 0.1082], ["Ga", 0.1667, 0.8333, 0.1082], ["Ga", 0.0, 0.0, 0.1082], ["Ga", 0.1667, 0.3333, 0.1082], ["Ga", 0.3333, 0.6667, 0.1082], ["Ga", 0.3333, 0.1667, 0.1082], ["Ga", 0.5, 0.5, 0.1082], ["Ga", 0.6667, 0.8333, 0.1082], ["Ga", 0.5, 0.0, 0.1082], ["Ga", 0.6667, 0.3333, 0.1082], ["Ga", 0.8333, 0.6667, 0.1082], ["Ga", 0.8333, 0.1667, 0.1082], ["N", 0.1667, 0.6667, 0.1215], ["N", 0.3333, 1.0, 0.1215], ["N", 0.1667, 0.1667, 0.1215], ["N", 0.3333, 0.5, 0.1215], ["N", 0.5, 0.8333, 0.1215], ["N", 0.5, 0.3333, 0.1215], ["N", 0.6667, 0.6667, 0.1215], ["N", 0.8333, 1.0, 0.1215], ["N", 0.6667, 0.1667, 0.1215], ["N", 0.8333, 0.5, 0.1215], ["N", 0.0, 0.8333, 0.1215], ["N", 1.0, 0.3333, 0.1215], ["Ga", 0.1667, 0.6667, 0.1623], ["Ga", 0.3333, 1.0, 0.1623], ["Ga", 0.1667, 0.1667, 0.1623], ["Ga", 0.3333, 0.5, 0.1623], ["Ga", 0.5, 0.8333, 0.1623], ["Ga", 0.5, 0.3333, 0.1623], ["Ga", 0.6667, 0.6667, 0.1623], ["Ga", 0.8333, 1.0, 0.1623], ["Ga", 0.6667, 0.1667, 0.1623], ["Ga", 0.8333, 0.5, 0.1623], ["Ga", 0.0, 0.8333, 0.1623], ["Ga", 1.0, 0.3333, 0.1623], ["N", 0.0, 0.5, 0.1756], ["N", 0.1667, 0.8333, 0.1756], ["N", 0.0, 0.0, 0.1756], ["N", 0.1667, 0.3333, 0.1756], ["N", 0.3333, 0.6667, 0.1756], ["N", 0.3333, 0.1667, 0.1756], ["N", 0.5, 0.5, 0.1756], ["N", 0.6667, 0.8333, 0.1756], ["N", 0.5, 0.0, 0.1756], ["N", 0.6667, 0.3333, 0.1756], ["N", 0.8333, 0.6667, 0.1756], ["N", 0.8333, 0.1667, 0.1756], ["Ga", 0.0, 0.5, 0.2164], ["Ga", 0.1667, 0.8333, 0.2164], ["Ga", 0.0, 0.0, 0.2164], ["Ga", 0.1667, 0.3333, 0.2164], ["Ga", 0.3333, 0.6667, 0.2164], ["Ga", 0.3333, 0.1667, 0.2164], ["Ga", 0.5, 0.5, 0.2164], ["Ga", 0.6667, 0.8333, 0.2164], ["Ga", 0.5, 0.0, 0.2164], ["Ga", 0.6667, 0.3333, 0.2164], ["Ga", 0.8333, 0.6667, 0.2164], ["Ga", 0.8333, 0.1667, 0.2164], ["N", 0.1667, 0.6667, 0.2297], ["N", 0.3333, 1.0, 0.2297], ["N", 0.1667, 0.1667, 0.2297], ["N", 0.3333, 0.5, 0.2297], ["N", 0.5, 0.8333, 0.2297], ["N", 0.5, 0.3333, 0.2297], ["N", 0.6667, 0.6667, 0.2297], ["N", 0.8333, 1.0, 0.2297], ["N", 0.6667, 0.1667, 0.2297], ["N", 0.8333, 0.5, 0.2297], ["N", 0.0, 0.8333, 0.2297], ["N", 1.0, 0.3333, 0.2297], ["H", 0.3333, 1.0, 0.2509], ["H", 0.1667, 0.1667, 0.2509], ["H", 0.3333, 0.5, 0.2509], ["H", 0.5, 0.8333, 0.2509], ["H", 0.6667, 0.6667, 0.2509], ["H", 0.6667, 0.1667, 0.2509], ["H", 0.8333, 0.5, 0.2509], ["H", 0.0, 0.8333, 0.2509], ["H", 1.0, 0.3333, 0.2509], ["Ge", 0.2547, 0.0365, 0.8426], ["O", 0.3164, 0.4152, 0.7992], ["O", 0.3609, 0.7701, 0.722], ["Ge", 0.1137, 0.6699, 0.9418], ["O", 0.5425, 0.2125, 0.6712], ["O", 0.3821, 0.5162, 0.7202], ["O", 0.1139, 0.456, 0.7727], ["O", 0.9549, 0.9531, 0.6202], ["O", 0.207, 0.4079, 0.8533], ["Tb", 0.8351, 0.835, 0.7004], ["O", 0.6655, 0.0271, 0.9124], ["O", 0.5885, 0.2965, 0.7382], ["Ge", 0.2375, 0.7744, 0.82], ["Ge", 0.5643, 0.6525, 0.642], ["Ge", 0.9383, 0.5972, 0.7193], ["Ge", 0.3234, 0.5244, 0.8263], ["O", 0.0053, 0.2133, 0.808], ["O", 0.8654, 0.6573, 0.6189], ["O", 0.034, 0.6368, 0.8099], ["Ge", 0.8857, 0.8761, 0.9471], ["Ge", 0.312, 0.4338, 0.6878], ["O", 0.129, 0.3588, 0.961], ["Ge", 0.473, 0.6969, 0.7278], ["O", 0.2145, 0.7456, 0.8599], ["O", 0.0962, 0.7624, 0.7138], ["O", 0.568, 0.5217, 0.9605], ["O", 0.3012, 0.1169, 0.7295], ["O", 0.4963, 0.7331, 0.9097], ["O", 0.4315, 0.9638, 0.6198], ["O", 0.6681, 0.3229, 0.9635], ["O", 0.2452, 0.1824, 0.8316], ["O", 0.9435, 0.3203, 0.8539], ["O", 0.1666, 0.369, 0.6225], ["Ge", 0.3302, 0.2934, 0.9308], ["O", 0.1828, 0.9018, 0.8184], ["O", 0.8327, 0.0621, 0.6795], ["O", 0.4973, 0.6284, 0.8368], ["O", 0.3281, 0.4449, 0.9193], ["O", 0.3942, 0.1804, 0.7854], ["Ge", 0.7184, 0.9682, 0.6528], ["O", 0.465, 0.0126, 0.7572], ["O", 0.0103, 0.1053, 0.8646], ["O", 0.4753, 0.7411, 0.7646], ["O", 0.5375, 0.9921, 0.9634], ["O", 0.2423, 0.0371, 0.6755], ["O", 0.0084, 0.9974, 0.7218], ["O", 0.1556, 0.4499, 0.6749], ["Ge", 0.7735, 0.2801, 0.8431], ["O", 0.5465, 0.751, 0.6149], ["Ge", 0.0518, 0.247, 0.8429], ["Ge", 0.3712, 0.608, 0.9325], ["Ge", 0.3851, 0.1862, 0.6593], ["O", 0.1633, 0.9636, 0.8741], ["O", 0.5629, 0.5159, 0.6234], ["O", 0.491, 0.3161, 0.9189], ["O", 0.4291, 0.0832, 0.8499], ["O", 0.7925, 0.3964, 0.8162], ["Ge", 0.1597, 0.1462, 0.7298], ["O", 0.7961, 0.6231, 0.7152], ["O", 0.003, 0.5023, 0.6262], ["O", 0.7924, 0.5153, 0.6679], ["Tb", 0.9523, 0.2635, 0.7035], ["Ge", 0.6907, 0.0268, 0.9479], ["O", 0.3173, 0.2583, 0.9663], ["O", 0.2233, 0.6212, 0.9217], ["Ge", 0.4434, 0.1577, 0.7516], ["O", 0.4116, 0.6681, 0.9659], ["O", 0.7213, 0.3407, 0.6187], ["Ge", 0.1596, 0.5008, 0.64], ["Tb", 0.0861, 0.5205, 0.8805], ["Ge", 0.7398, 0.4706, 0.8842], ["Ge", 0.3694, 0.292, 0.806], ["O", 0.1946, 0.8218, 0.9611], ["O", 0.9238, 0.9039, 0.911], ["O", 0.7236, 0.7992, 0.6559], ["O", 0.019, 0.0186, 0.9639], ["O", 0.2246, 0.7548, 0.7767], ["O", 0.1639, 0.2732, 0.7053], ["O", 0.6897, 0.3009, 0.8722], ["Ge", 0.5178, 0.997, 0.8384], ["O", 0.1487, 0.8474, 0.6205], ["O", 0.4203, 0.8804, 0.8126], ["O", 0.0697, 0.7146, 0.9083], ["O", 0.4031, 0.3413, 0.6785], ["O", 0.2318, 0.6076, 0.8198], ["O", 0.9257, 0.2105, 0.7465], ["Ge", 0.873, 0.5707, 0.8267], ["O", 0.542, 0.8905, 0.664], ["O", 0.3378, 0.1913, 0.6252], ["O", 0.2064, 0.1607, 0.9096], ["O", 0.7493, 0.0531, 0.6207], ["Ge", 0.3856, 0.8327, 0.7568], ["O", 0.6372, 0.5396, 0.8727], ["Ge", 0.0472, 0.2712, 0.7727], ["O", 0.1701, 0.2203, 0.7634], ["Ge", 0.6059, 0.5562, 0.8379], ["O", 0.858, 0.7191, 0.9605], ["O", 0.7742, 0.6517, 0.822], ["O", 0.6862, 0.1178, 0.8277], ["Ge", 0.5088, 0.8898, 0.8991], ["O", 0.6379, 0.7779, 0.7153], ["O", 0.9126, 0.4377, 0.7071], ["Ge", 0.0306, 0.0818, 0.9009], ["Ge", 0.2089, 0.847, 0.8886], ["O", 0.7272, 0.8893, 0.9588], ["O", 0.0009, 0.527, 0.9619], ["O", 0.4233, 0.5871, 0.6652], ["Ge", 0.3912, 0.8381, 0.6444], ["O", 0.8315, 0.1873, 0.9622], ["O", 0.5389, 0.8967, 0.8636], ["O", 0.9421, 0.5824, 0.7564], ["O", 0.2537, 0.7846, 0.668], ["Ge", 0.6264, 0.4226, 0.9425], ["Ge", 0.9944, 0.831, 0.6324], ["Ge", 0.0717, 0.5849, 0.7758], ["O", 0.9487, 0.154, 0.9196], ["Ge", 0.9846, 0.3015, 0.9397], ["O", 0.7691, 0.5099, 0.9188], ["Ge", 0.831, 0.4924, 0.6357], ["Ge", 0.164, 0.86, 0.6832], ["O", 0.291, 0.6656, 0.6252], ["Tb", 0.626, 0.3944, 0.6982], ["O", 0.5305, 0.3914, 0.8228], ["O", 0.9676, 0.3984, 0.9135], ["O", 0.9036, 0.5622, 0.8634], ["O", 0.3684, 0.9193, 0.9061], ["O", 0.9939, 0.813, 0.6685]]}, "structure_after_r2scan": {"lattice_angstrom": [[9.567, 5.524, 0.0], [-9.567, 5.524, 0.0], [0.0, 0.0, 48.018]], "sites_fractional": [["Ga", 0.9993, 0.4959, 0.5834], ["Ga", 0.1677, 0.8335, 0.5833], ["Ga", 0.9942, 0.9947, 0.5832], ["Ga", 0.1648, 0.3328, 0.585], ["Ga", 0.3423, 0.6689, 0.5857], ["Ga", 0.3312, 0.1648, 0.587], ["Ga", 0.5055, 0.4986, 0.5861], ["Ga", 0.6572, 0.8292, 0.5837], ["Ga", 0.4912, 0.995, 0.584], ["Ga", 0.6664, 0.3286, 0.5825], ["Ga", 0.8325, 0.6631, 0.5801], ["Ga", 0.8175, 0.1477, 0.5867], ["N", 0.1683, 0.663, 0.5718], ["N", 0.329, 0.0024, 0.5703], ["N", 0.1639, 0.1654, 0.5725], ["N", 0.3366, 0.4993, 0.5724], ["N", 0.4953, 0.8347, 0.5692], ["N", 0.4986, 0.3302, 0.5718], ["N", 0.6667, 0.6654, 0.5704], ["N", 0.8278, 0.9927, 0.5703], ["N", 0.6608, 0.1588, 0.5711], ["N", 0.8352, 0.497, 0.5696], ["N", 0.9996, 0.8309, 0.5694], ["N", 0.9897, 0.3226, 0.5728], ["Ga", 0.1675, 0.6666, 0.5307], ["Ga", 0.3332, 0.0013, 0.5303], ["Ga", 0.1671, 0.1667, 0.5311], ["Ga", 0.3344, 0.5006, 0.5311], ["Ga", 0.499, 0.8337, 0.5296], ["Ga", 0.499, 0.3327, 0.5309], ["Ga", 0.6659, 0.6667, 0.53], ["Ga", 0.8324, 0.9992, 0.5301], ["Ga", 0.666, 0.1647, 0.5305], ["Ga", 0.8339, 0.4994, 0.5293], ["Ga", 0.0006, 0.8338, 0.5294], ["Ga", 0.9978, 0.3308, 0.5311], ["N", 0.0, 0.5, 0.5169], ["N", 0.1667, 0.8333, 0.5169], ["N", 0.0, 0.0, 0.5169], ["N", 0.1667, 0.3333, 0.5169], ["N", 0.3333, 0.6667, 0.5169], ["N", 0.3333, 0.1667, 0.5169], ["N", 0.5, 0.5, 0.5169], ["N", 0.6667, 0.8333, 0.5169], ["N", 0.5, 0.0, 0.5169], ["N", 0.6667, 0.3333, 0.5169], ["N", 0.8333, 0.6667, 0.5169], ["N", 0.8333, 0.1667, 0.5169], ["Ga", 0.0, 0.5, 0.4761], ["Ga", 0.1667, 0.8333, 0.4761], ["Ga", 0.0, 0.0, 0.4761], ["Ga", 0.1667, 0.3333, 0.4761], ["Ga", 0.3333, 0.6667, 0.4761], ["Ga", 0.3333, 0.1667, 0.4761], ["Ga", 0.5, 0.5, 0.4761], ["Ga", 0.6667, 0.8333, 0.4761], ["Ga", 0.5, 0.0, 0.4761], ["Ga", 0.6667, 0.3333, 0.4761], ["Ga", 0.8333, 0.6667, 0.4761], ["Ga", 0.8333, 0.1667, 0.4761], ["N", 0.1667, 0.6667, 0.4628], ["N", 0.3333, 1.0, 0.4628], ["N", 0.1667, 0.1667, 0.4628], ["N", 0.3333, 0.5, 0.4628], ["N", 0.5, 0.8333, 0.4628], ["N", 0.5, 0.3333, 0.4628], ["N", 0.6667, 0.6667, 0.4628], ["N", 0.8333, 1.0, 0.4628], ["N", 0.6667, 0.1667, 0.4628], ["N", 0.8333, 0.5, 0.4628], ["N", 0.0, 0.8333, 0.4628], ["N", 1.0, 0.3333, 0.4628], ["Ga", 0.1667, 0.6667, 0.4221], ["Ga", 0.3333, 1.0, 0.4221], ["Ga", 0.1667, 0.1667, 0.4221], ["Ga", 0.3333, 0.5, 0.4221], ["Ga", 0.5, 0.8333, 0.4221], ["Ga", 0.5, 0.3333, 0.4221], ["Ga", 0.6667, 0.6667, 0.4221], ["Ga", 0.8333, 1.0, 0.4221], ["Ga", 0.6667, 0.1667, 0.4221], ["Ga", 0.8333, 0.5, 0.4221], ["Ga", 0.0, 0.8333, 0.4221], ["Ga", 1.0, 0.3333, 0.4221], ["N", 0.0, 0.5, 0.4087], ["N", 0.1667, 0.8333, 0.4087], ["N", 0.0, 0.0, 0.4087], ["N", 0.1667, 0.3333, 0.4087], ["N", 0.3333, 0.6667, 0.4087], ["N", 0.3333, 0.1667, 0.4087], ["N", 0.5, 0.5, 0.4087], ["N", 0.6667, 0.8333, 0.4087], ["N", 0.5, 0.0, 0.4087], ["N", 0.6667, 0.3333, 0.4087], ["N", 0.8333, 0.6667, 0.4087], ["N", 0.8333, 0.1667, 0.4087], ["Ga", 0.0, 0.5, 0.368], ["Ga", 0.1667, 0.8333, 0.368], ["Ga", 0.0, 0.0, 0.368], ["Ga", 0.1667, 0.3333, 0.368], ["Ga", 0.3333, 0.6667, 0.368], ["Ga", 0.3333, 0.1667, 0.368], ["Ga", 0.5, 0.5, 0.368], ["Ga", 0.6667, 0.8333, 0.368], ["Ga", 0.5, 0.0, 0.368], ["Ga", 0.6667, 0.3333, 0.368], ["Ga", 0.8333, 0.6667, 0.368], ["Ga", 0.8333, 0.1667, 0.368], ["N", 0.1667, 0.6667, 0.3546], ["N", 0.3333, 1.0, 0.3546], ["N", 0.1667, 0.1667, 0.3546], ["N", 0.3333, 0.5, 0.3546], ["N", 0.5, 0.8333, 0.3546], ["N", 0.5, 0.3333, 0.3546], ["N", 0.6667, 0.6667, 0.3546], ["N", 0.8333, 1.0, 0.3546], ["N", 0.6667, 0.1667, 0.3546], ["N", 0.8333, 0.5, 0.3546], ["N", 0.0, 0.8333, 0.3546], ["N", 1.0, 0.3333, 0.3546], ["H", 0.3333, 1.0, 0.3334], ["H", 0.1667, 0.1667, 0.3334], ["H", 0.3333, 0.5, 0.3334], ["H", 0.5, 0.8333, 0.3334], ["H", 0.6667, 0.6667, 0.3334], ["H", 0.6667, 0.1667, 0.3334], ["H", 0.8333, 0.5, 0.3334], ["H", 0.0, 0.8333, 0.3334], ["H", 1.0, 0.3333, 0.3334], ["Ga", 0.0029, 0.5063, 0.0004], ["Ga", 0.1712, 0.8341, 0.999], ["Ga", 0.0066, 0.0044, 0.0019], ["Ga", 0.1657, 0.333, 0.9981], ["Ga", 0.3401, 0.665, 0.0011], ["Ga", 0.3339, 0.1773, 0.9992], ["Ga", 0.5056, 0.5009, 0.9977], ["Ga", 0.6692, 0.8372, 0.0001], ["Ga", 0.5045, 0.0025, 0.0003], ["Ga", 0.668, 0.3344, 0.0015], ["Ga", 0.8372, 0.6743, 0.9991], ["Ga", 0.8365, 0.1735, 0.003], ["N", 0.1738, 0.669, 0.0133], ["N", 0.3365, 0.0068, 0.011], ["N", 0.1671, 0.1714, 0.0143], ["N", 0.3356, 0.4946, 0.0126], ["N", 0.5037, 0.8352, 0.014], ["N", 0.5026, 0.3365, 0.0139], ["N", 0.6691, 0.6718, 0.0126], ["N", 0.8357, 0.004, 0.0136], ["N", 0.6686, 0.1687, 0.0146], ["N", 0.8357, 0.5066, 0.0129], ["N", 0.0063, 0.8354, 0.0137], ["N", 0.0026, 0.3396, 0.0136], ["Ga", 0.1678, 0.6671, 0.054], ["Ga", 0.3335, 0.0014, 0.053], ["Ga", 0.167, 0.1681, 0.0542], ["Ga", 0.3337, 0.4981, 0.0533], ["Ga", 0.5007, 0.8335, 0.0543], ["Ga", 0.4998, 0.334, 0.0539], ["Ga", 0.6666, 0.6669, 0.0535], ["Ga", 0.8333, 1.0, 0.0543], ["Ga", 0.6664, 0.1669, 0.0547], ["Ga", 0.8337, 0.5014, 0.0538], ["Ga", 0.0008, 0.833, 0.054], ["Ga", 0.0014, 0.3348, 0.0542], ["N", 0.0, 0.5, 0.0674], ["N", 0.1667, 0.8333, 0.0674], ["N", 0.0, 0.0, 0.0674], ["N", 0.1667, 0.3333, 0.0674], ["N", 0.3333, 0.6667, 0.0674], ["N", 0.3333, 0.1667, 0.0674], ["N", 0.5, 0.5, 0.0674], ["N", 0.6667, 0.8333, 0.0674], ["N", 0.5, 0.0, 0.0674], ["N", 0.6667, 0.3333, 0.0674], ["N", 0.8333, 0.6667, 0.0674], ["N", 0.8333, 0.1667, 0.0674], ["Ga", 0.0, 0.5, 0.1082], ["Ga", 0.1667, 0.8333, 0.1082], ["Ga", 0.0, 0.0, 0.1082], ["Ga", 0.1667, 0.3333, 0.1082], ["Ga", 0.3333, 0.6667, 0.1082], ["Ga", 0.3333, 0.1667, 0.1082], ["Ga", 0.5, 0.5, 0.1082], ["Ga", 0.6667, 0.8333, 0.1082], ["Ga", 0.5, 0.0, 0.1082], ["Ga", 0.6667, 0.3333, 0.1082], ["Ga", 0.8333, 0.6667, 0.1082], ["Ga", 0.8333, 0.1667, 0.1082], ["N", 0.1667, 0.6667, 0.1215], ["N", 0.3333, 1.0, 0.1215], ["N", 0.1667, 0.1667, 0.1215], ["N", 0.3333, 0.5, 0.1215], ["N", 0.5, 0.8333, 0.1215], ["N", 0.5, 0.3333, 0.1215], ["N", 0.6667, 0.6667, 0.1215], ["N", 0.8333, 1.0, 0.1215], ["N", 0.6667, 0.1667, 0.1215], ["N", 0.8333, 0.5, 0.1215], ["N", 0.0, 0.8333, 0.1215], ["N", 1.0, 0.3333, 0.1215], ["Ga", 0.1667, 0.6667, 0.1623], ["Ga", 0.3333, 1.0, 0.1623], ["Ga", 0.1667, 0.1667, 0.1623], ["Ga", 0.3333, 0.5, 0.1623], ["Ga", 0.5, 0.8333, 0.1623], ["Ga", 0.5, 0.3333, 0.1623], ["Ga", 0.6667, 0.6667, 0.1623], ["Ga", 0.8333, 1.0, 0.1623], ["Ga", 0.6667, 0.1667, 0.1623], ["Ga", 0.8333, 0.5, 0.1623], ["Ga", 0.0, 0.8333, 0.1623], ["Ga", 1.0, 0.3333, 0.1623], ["N", 0.0, 0.5, 0.1756], ["N", 0.1667, 0.8333, 0.1756], ["N", 0.0, 0.0, 0.1756], ["N", 0.1667, 0.3333, 0.1756], ["N", 0.3333, 0.6667, 0.1756], ["N", 0.3333, 0.1667, 0.1756], ["N", 0.5, 0.5, 0.1756], ["N", 0.6667, 0.8333, 0.1756], ["N", 0.5, 0.0, 0.1756], ["N", 0.6667, 0.3333, 0.1756], ["N", 0.8333, 0.6667, 0.1756], ["N", 0.8333, 0.1667, 0.1756], ["Ga", 0.0, 0.5, 0.2164], ["Ga", 0.1667, 0.8333, 0.2164], ["Ga", 0.0, 0.0, 0.2164], ["Ga", 0.1667, 0.3333, 0.2164], ["Ga", 0.3333, 0.6667, 0.2164], ["Ga", 0.3333, 0.1667, 0.2164], ["Ga", 0.5, 0.5, 0.2164], ["Ga", 0.6667, 0.8333, 0.2164], ["Ga", 0.5, 0.0, 0.2164], ["Ga", 0.6667, 0.3333, 0.2164], ["Ga", 0.8333, 0.6667, 0.2164], ["Ga", 0.8333, 0.1667, 0.2164], ["N", 0.1667, 0.6667, 0.2297], ["N", 0.3333, 1.0, 0.2297], ["N", 0.1667, 0.1667, 0.2297], ["N", 0.3333, 0.5, 0.2297], ["N", 0.5, 0.8333, 0.2297], ["N", 0.5, 0.3333, 0.2297], ["N", 0.6667, 0.6667, 0.2297], ["N", 0.8333, 1.0, 0.2297], ["N", 0.6667, 0.1667, 0.2297], ["N", 0.8333, 0.5, 0.2297], ["N", 0.0, 0.8333, 0.2297], ["N", 1.0, 0.3333, 0.2297], ["H", 0.3333, 1.0, 0.2509], ["H", 0.1667, 0.1667, 0.2509], ["H", 0.3333, 0.5, 0.2509], ["H", 0.5, 0.8333, 0.2509], ["H", 0.6667, 0.6667, 0.2509], ["H", 0.6667, 0.1667, 0.2509], ["H", 0.8333, 0.5, 0.2509], ["H", 0.0, 0.8333, 0.2509], ["H", 1.0, 0.3333, 0.2509], ["Ge", 0.242, 0.0224, 0.8424], ["O", 0.3082, 0.4057, 0.7996], ["O", 0.3449, 0.7518, 0.7238], ["Ge", 0.1079, 0.661, 0.9418], ["O", 0.5295, 0.2036, 0.6701], ["O", 0.3779, 0.5045, 0.7205], ["O", 0.0961, 0.4403, 0.7764], ["O", 0.9513, 0.947, 0.6204], ["O", 0.1956, 0.3855, 0.854], ["Tb", 0.8244, 0.8274, 0.7003], ["O", 0.6588, 0.0233, 0.9124], ["O", 0.5742, 0.277, 0.7364], ["Ge", 0.2249, 0.7589, 0.821], ["Ge", 0.5523, 0.6436, 0.6418], ["Ge", 0.9292, 0.5905, 0.7196], ["Ge", 0.3106, 0.5078, 0.8276], ["O", 0.9899, 0.1916, 0.8086], ["O", 0.8579, 0.6498, 0.6196], ["O", 0.0196, 0.6225, 0.8108], ["Ge", 0.8817, 0.8679, 0.9474], ["Ge", 0.3016, 0.4243, 0.6881], ["O", 0.1281, 0.3478, 0.9607], ["Ge", 0.4626, 0.6843, 0.7287], ["O", 0.2058, 0.7412, 0.8608], ["O", 0.0848, 0.7581, 0.7145], ["O", 0.5594, 0.5158, 0.9605], ["O", 0.2827, 0.0971, 0.7311], ["O", 0.4924, 0.7299, 0.9107], ["O", 0.4246, 0.9585, 0.6198], ["O", 0.6586, 0.3154, 0.9641], ["O", 0.2285, 0.1646, 0.8305], ["O", 0.9337, 0.3087, 0.8534], ["O", 0.1639, 0.3651, 0.6224], ["Ge", 0.3244, 0.2873, 0.9305], ["O", 0.1717, 0.8872, 0.8183], ["O", 0.8227, 0.0509, 0.6793], ["O", 0.483, 0.6135, 0.8389], ["O", 0.3247, 0.4403, 0.9188], ["O", 0.3951, 0.1791, 0.7855], ["Ge", 0.7086, 0.9593, 0.6523], ["O", 0.4481, 0.9964, 0.7588], ["O", 0.9936, 0.0899, 0.8655], ["O", 0.4673, 0.7287, 0.7656], ["O", 0.5381, 0.9875, 0.9636], ["O", 0.2298, 0.0304, 0.6762], ["O", 0.9938, 0.991, 0.7224], ["O", 0.1474, 0.4397, 0.6751], ["Ge", 0.762, 0.2665, 0.8436], ["O", 0.5355, 0.741, 0.6144], ["Ge", 0.0376, 0.2295, 0.8433], ["Ge", 0.3653, 0.6016, 0.9326], ["Ge", 0.371, 0.1757, 0.6587], ["O", 0.1529, 0.9554, 0.8743], ["O", 0.5538, 0.5076, 0.6238], ["O", 0.4865, 0.3114, 0.9187], ["O", 0.4173, 0.0712, 0.8493], ["O", 0.7788, 0.3823, 0.8168], ["Ge", 0.1476, 0.136, 0.7308], ["O", 0.7848, 0.6128, 0.7151], ["O", 0.9982, 0.4957, 0.6263], ["O", 0.7914, 0.4981, 0.6691], ["Tb", 0.9421, 0.2526, 0.7039], ["Ge", 0.6911, 0.0239, 0.9477], ["O", 0.3144, 0.2474, 0.9655], ["O", 0.2182, 0.6152, 0.9211], ["Ge", 0.431, 0.1432, 0.7516], ["O", 0.4014, 0.6629, 0.9658], ["O", 0.7151, 0.3352, 0.6189], ["Ge", 0.1542, 0.4945, 0.6402], ["Tb", 0.0846, 0.5125, 0.8793], ["Ge", 0.732, 0.4577, 0.8853], ["Ge", 0.3588, 0.2805, 0.8066], ["O", 0.1848, 0.8124, 0.9611], ["O", 0.9192, 0.8939, 0.9114], ["O", 0.7123, 0.7899, 0.6555], ["O", 0.0178, 0.0087, 0.964], ["O", 0.214, 0.7335, 0.7788], ["O", 0.1551, 0.2657, 0.7067], ["O", 0.681, 0.2883, 0.8731], ["Ge", 0.5055, 0.983, 0.8388], ["O", 0.1425, 0.8365, 0.621], ["O", 0.4083, 0.8614, 0.8135], ["O", 0.0603, 0.7064, 0.9089], ["O", 0.3885, 0.3297, 0.6782], ["O", 0.2144, 0.5896, 0.825], ["O", 0.9128, 0.2001, 0.7474], ["Ge", 0.8586, 0.5563, 0.8276], ["O", 0.533, 0.8837, 0.664], ["O", 0.3218, 0.1794, 0.6248], ["O", 0.2, 0.1582, 0.9087], ["O", 0.7406, 0.0427, 0.6201], ["Ge", 0.374, 0.8173, 0.7585], ["O", 0.6327, 0.5314, 0.8743], ["Ge", 0.0319, 0.2559, 0.7738], ["O", 0.1581, 0.2098, 0.7643], ["Ge", 0.5928, 0.5424, 0.8399], ["O", 0.8509, 0.71, 0.9609], ["O", 0.7581, 0.6352, 0.8227], ["O", 0.6742, 0.1041, 0.8282], ["Ge", 0.5004, 0.8846, 0.9002], ["O", 0.6267, 0.7702, 0.716], ["O", 0.9178, 0.4355, 0.7091], ["Ge", 0.022, 0.072, 0.9015], ["Ge", 0.1989, 0.8401, 0.8896], ["O", 0.7263, 0.8857, 0.9589], ["O", 0.0004, 0.5147, 0.9617], ["O", 0.4149, 0.5785, 0.6658], ["Ge", 0.3816, 0.8334, 0.6447], ["O", 0.8285, 0.1857, 0.9625], ["O", 0.5273, 0.8868, 0.8646], ["O", 0.9313, 0.578, 0.7569], ["O", 0.2486, 0.7818, 0.6694], ["Ge", 0.6187, 0.4161, 0.943], ["Ge", 0.9891, 0.8236, 0.6324], ["Ge", 0.0539, 0.5697, 0.7767], ["O", 0.9388, 0.1398, 0.9213], ["Ge", 0.9823, 0.2957, 0.94], ["O", 0.7646, 0.4989, 0.9198], ["Ge", 0.8271, 0.4851, 0.636], ["Ge", 0.1541, 0.8535, 0.6838], ["O", 0.2843, 0.661, 0.6261], ["Tb", 0.6104, 0.3853, 0.6975], ["O", 0.5123, 0.3747, 0.8261], ["O", 0.967, 0.3876, 0.9126], ["O", 0.8941, 0.5488, 0.864], ["O", 0.3592, 0.9134, 0.9068], ["O", 0.9846, 0.8034, 0.6686]]}, "definitions": "The barrier for holes is the channel's valence edge less the insulator's, and that for electrons is the insulator's conduction edge less the channel's. By our own rule, the glass's valence edge passes over one filled level for every 20 anions, which in oxides usually puts it 0.2 to 0.7 eV under the highest, and with nitrogen can put it further. Its conduction edge passes over up to as many empty levels that are spread over fewer than ten atoms.", "run_times": ["r²SCAN and HSE06 on the channel's crystal in our DFT code (4 atoms): 11 s on 16 vCPUs (Intel Xeon).", "melt, quench and vibrations of the glass with PET-MAD, 6 runs (112 atoms): 1,590 to 2,418 s each on 4 vCPUs (AMD EPYC, Intel Xeon).", "r²SCAN relaxation of the glass in our DFT code, 6 runs (112 atoms): 194 to 438 s each on 16 vCPUs (AMD EPYC, Intel Xeon).", "levels of the glass in our DFT code, once with HSE06 and twice with dielectric-dependent PBE0, 6 runs (112 atoms): 429 to 1,255 s each on 16 vCPUs (AMD EPYC, Intel Xeon).", "melt and quench of the insulator on the channel with PET-MAD, 10 runs (295 atoms): 761 to 1,491 s each on 16 vCPUs (AMD EPYC, Intel Xeon).", "r²SCAN relaxation of the stack in our DFT code, 10 runs (385 atoms): 508 to 1,031 s each on 16 vCPUs (AMD EPYC, Intel Xeon)."]}